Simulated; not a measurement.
{"formula": "C14H9F5N2O2", "space_group": "P2_1", "property": "effective masses", "method": {"name": "r²SCAN+rVV10 without spin–orbit coupling or phonons, as the bare bands' conductivity masses, averaged over each edge's carriers at 300 K", "program": "The DFT code and BoltzTraP2 26.3.1"}, "notes": ["A carrier's mass is the harmonic mean over directions.", "The distance to the next band is the least at one k-point, among the states within 0.1 eV of the edge.", "Values are capped at 50 mₑ. A heavier mass is only rough, and the interpolation's noise can make it far too light.", "Coordinates of k are in the reciprocal axes of the conventional cell.", "The remaining notes are on the crystal's structure and ground state.", "In a crystal of molecules, the gap in r²SCAN+rVV10 was typically 35 to 45% narrower than by G₀W₀ in our tests."], "structure": {"cell": {"a": 7.205, "b": 5.932, "c": 14.503, "beta": 92.1}, "sites": [["C", "2a", 0.0691, 0, 0.2271], ["C", "2a", 0.1061, 0.149, 0.299], ["C", "2a", 0.1141, 0.0583, 0.1384], ["C", "2a", 0.1861, 0.3593, 0.285], ["C", "2a", 0.1966, 0.2646, 0.1223], ["C", "2a", 0.2268, 0.5249, 0.3613], ["C", "2a", 0.2319, 0.4115, 0.1949], ["C", "2a", 0.2805, 0.8933, 0.8534], ["C", "2a", 0.2909, 0.892, 0.7581], ["C", "2a", 0.3355, 0.7037, 0.904], ["C", "2a", 0.357, 0.7023, 0.7126], ["C", "2a", 0.3623, 0.7129, 0.6101], ["C", "2a", 0.4011, 0.5142, 0.859], ["C", "2a", 0.4128, 0.5127, 0.7635], ["H", "2a", 0.0287, 0.974, 0.5807], ["H", "2a", 0.1271, 0.6655, 0.4745], ["H", "2a", 0.229, 0.0413, 0.8882], ["H", "2a", 0.2504, 0.0381, 0.7174], ["H", "2a", 0.3265, 0.7031, 0.9784], ["H", "2a", 0.4433, 0.3664, 0.8983], ["H", "2a", 0.4635, 0.363, 0.7297], ["H", "2a", 0.448, 0.9508, 0.4006], ["H", "2a", 0.4813, 0.5827, 0.4975], ["O", "2a", 0.2621, 0.8496, 0.5658], ["O", "2a", 0.3751, 0.6312, 0.3628], ["N", "2a", 0.0987, 0.5495, 0.4241], ["N", "2a", 0.4784, 0.5756, 0.5674], ["F", "2a", 0.0106, 0.3018, 0.7574], ["F", "2a", 0.0634, 0.0816, 0.3835], ["F", "2a", 0.0797, 0.917, 0.0688], ["F", "2a", 0.2418, 0.3191, 0.0369], ["F", "2a", 0.3079, 0.6096, 0.1746]], "relaxed_in": "r²SCAN+rVV10", "starting_structure": "a measured one from the Crystallography Open Database"}, "values": {"electron_mass_mₑ": 9.9, "electron_masses_by_direction_mₑ": {"along b": 3.4, "along c": "over 50", "normal to the bc plane": "over 50"}, "electron_density_of_states_mass_mₑ": 14, "effective_density_of_conduction_states_at_300_K_per_cm3": 1.3e+21, "conduction_bottom_at": "zone-boundary point k = (0, 0.5, 0)", "distance_to_the_next_conduction_band_eV": 0.0, "hole_mass_mₑ": 15, "hole_masses_by_direction_mₑ": {"along a": 6.2, "along b": 40, "normal to the ab plane": "over 50"}, "hole_density_of_states_mass_mₑ": 15, "effective_density_of_valence_states_at_300_K_per_cm3": 1.4e+21, "valence_top_at": "zone-boundary point k = (0, 0.5, 0.5)", "distance_to_the_next_valence_band_eV": 0.0}, "ground_state": {"method": "r²SCAN+rVV10", "program": "dft", "energy_above_hull_meV_per_atom": 295, "magnetic_order": "none"}, "notes_on_the_results": {"notes": ["Electrons, whose edge lies at the zone-boundary point k = (0, 0.5, 0): 3.39 mₑ along b, 230 along c and 470 normal to the bc plane, with a harmonic mean of 9.94. Their density-of-states mass, with all bands and valleys, is 14.1 mₑ. Two bands meet at the edge, to within 5 meV.", "The valence band comes within 0.02 eV of its top at the zone-boundary point k = (0, 0.5, 0) too.", "Holes, whose edge lies at the zone-boundary point k = (0, 0.5, 0.5): 6.21 mₑ along a, 39.5 along b and 110 normal to the ab plane, with a harmonic mean of 15.4. Their band comes within 0.02 eV of that edge at the zone-boundary point k = (0, 0.5, 0), where the gap counts as direct. Their density-of-states mass, with all bands and valleys, is 14.6 mₑ. Two bands meet at the edge, to within 5 meV.", "The remaining notes are on the crystal's structure and ground state.", "Its volume ends 5% smaller than in the measured structure from which it began. The calculation leaves out thermal and zero-point expansion."], "on_the_method": {"known_error": "We have no test on crystals of molecules or on bands as narrow as its electrons' and holes', whose masses depend strongly on the functional, and whose real carriers often hop as small polarons."}}, "run_times": {"this_property": ["r²SCAN+rVV10 single point with band energies, 5 runs (64 atoms, 18 k-points): from 17 s (bands at 2 k-points) to 4.2 min (bands at 320 k-points) on 16 vCPUs (AMD EPYC), summing to 10 min.", "BoltzTraP2, band interpolation and Boltzmann transport (64 atoms, 13 bands, 179 irreducible k-points): 4 s on 4 vCPUs (AMD EPYC).", "Together these used 2.7 vCPU-hours."]}}